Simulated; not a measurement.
{"formula": "YPd2Sn2", "space_group": "P4/nmm", "property": "optical response and colour of a metal", "method": {"name": "r²SCAN", "program": "dft", "known_error": "In our tests on 21 metals, its reflectance near 633 nm missed the measured one by 4 percentage points in the median, but by 19 to 28 in copper, TiN and AuAl₂, and in an earlier test by 38 in VN."}, "notes": ["The spectrum is that of independent particles, without local fields or spin–orbit coupling. The free electrons' damping isn't calculated, but taken as 0.1 eV. The transitions between bands are smeared by 0.1 eV, and their lifetimes, which would smooth peaks and dips, are left out.", "A reflectance is a flat surface's at normal incidence, and the colour is that of its mirror reflection in daylight. They and ε are means over polarisations. The film is free-standing and has that mean ε, and the sunlight is AM1.5G. The sphere is far smaller than the wavelength, and a value for a range is a mean over photon energy.", "The lowest plasmon is taken as the first energy at which ε₁ rises through zero with an ε₂ under 2, or under 5 if that zero is sharp. The strongest peak of energy loss can lie far higher. Over 8 eV ε₁ often grazes zero, so the plasmon can be many eV wide, and another zero could have counted. Its energy hasn't been tested against measurement."], "caution": "The crystal's structure or ground state is in some doubt; see the notes after the results.", "structure": {"origin_choice": 2, "cell": {"a": 4.42, "c": 11.043}, "sites": [["Y", "2c", 0.25, 0.25, 0.2385], ["Pd", "2a", 0.75, 0.25, 0], ["Pd", "2c", 0.25, 0.25, 0.6369], ["Sn", "2b", 0.75, 0.25, 0.5], ["Sn", "2c", 0.25, 0.25, 0.8689]], "relaxed_in": "r²SCAN", "starting_structure": "a calculated one from the Alexandria database"}, "values": {"unscreened_plasma_energy_of_free_electrons_eV": 5.27, "least_unscreened_plasma_energy_over_polarisations_eV": 5.08, "polarisation_of_plasmon_and_onset": "none, as they are those of the mean ε", "lowest_plasmon_eV": 13.06, "interband_onset_eV": null, "reflectance_percent": {"450 nm": 42, "550 nm": 48, "633 nm": 58, "650 nm": 62}, "permittivity_at_633_nm": {"ε1": -6.3, "ε2": 11}, "interband_ε2": {"0.5 eV": 30, "0.75 eV": 27, "1 eV": 26, "1.25 eV": 19, "1.5 eV": 18, "2 eV": 10, "3 eV": 9.3, "5 eV": 7.1}, "plasmonic_quality_−ε1/ε2_at_633_nm": 0.57, "colour_CIELAB": {"L*": 75, "a*": 3, "b*": 7, "C*": 8}, "sunlight_absorbed_by_an_opaque_piece_percent": 40, "daylight_through_a_10_nm_film_percent": 38, "width_of_hyperbolic_range_eV": 0.0, "absorption_of_a_small_sphere_in_water_um2_per_um3": {"400 to 700 nm": 23, "700 to 1350 nm": 6.2}, "mean_interband_ε2_from_800_to_2500_nm": 23}, "ground_state": {"method": "r²SCAN", "program": "dft", "energy_above_hull_meV_per_atom": 60, "magnetic_order": "none"}, "notes_on_the_results": {"notes": ["The free electrons' plasma energy is 5.27 eV (5.4 across c and 5.1 along c). The mean ε₁ first rises through zero at 2.68 eV, but with an ε₂ of 9.5 that is too damped to count as a plasmon. The lowest zero that is sharp, or has little loss, is the plasmon at 13.06 eV.", "The mean ε₂ of the transitions between bands is already over 1 at 0.3 eV, the lowest energy that is looked at, so no onset is given. A clear window, in which it stays under 1 just above the plasmon, is looked for only where the plasmon lies under 5 eV.", "At 633 nm, depending on the polarisation, it reflects 60% across c and 54% along c, a contrast of 6 points.", "The absorption of a small sphere of it in water has no strong, clear peak between 0.5 and 5 eV, but rises to 64 μm² per μm³ by 5 eV. The sphere's plasmon needs ε₁ near −3.5 and a small ε₂.", "From 2.16 eV to 3.20 eV, ε₁ is negative for one polarisation and positive for another, and that is the widest of several such stretches. But to count as hyperbolic it has to be larger in size than ε₂ in both, and no such range is 0.05 eV wide. Within that stretch it comes nearest at 2.61 eV, where ε is −1.5 + 9.1i across c and 1.6 + 10i along c.", "The remaining notes are on the crystal's structure and ground state.", "Learned potentials relaxed some other structures of this formula and put them higher, and DFT didn't calculate them, so one may still be lower."]}, "run_times": {"this_property": ["r²SCAN single point with independent-particle optics (10 atoms, 294 k-points, 147-point k-mesh for the optics, 170 bands, k·p interpolation between the k-points): 2.0 min on 4 vCPUs (Intel Xeon)."]}}